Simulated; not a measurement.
{"formula": "HoFeO3", "space_group": "Pnma", "property": "lattice thermal conductivity", "of": {"temperature_K": 300}, "method": {"name": "the phonons' Boltzmann equation with three-phonon, four-phonon and isotope scattering but none by spins, and wave-like tunnelling between branches, on forces from r²SCAN+U", "program": "Our DFT code, phono3py 4.13 and FourPhonon 1.3, with our own scripts for the force constants", "known_error": "In our test of r²SCAN near 300 K on 44 crystals that are bonded in three dimensions, it lay typically 13% above single crystals' measured values and 50% above polycrystals', and one in ten was off by a factor of 2. None of those was a metal or a magnet, or held hydrogen."}, "notes": ["The conductivity is a mean over directions, for the perfect lattice as it is at 0 K, whether or not that survives to this temperature.", "The force constants were fitted to the forces in 70 randomly displaced supercells, with Born charges found by perturbation theory in our DFT code with PBEsol+U, on the crystal as relaxed in that, with a U of 3.5 eV on Fe.", "The forces are those of the antiferromagnetic state that was calculated, at 0 K. Heat that the spins carry is left out, and so is their scattering of phonons. That scattering would lower the lattice's part, above all where the spins are disordered. In our test at 300 K, MnF₂, MnO and MnTe, and NiO and Fe₂O₃ with a U, came out at 0.7 to 1.4 times their measured conductivities, but Cr₂O₃ at 3.4 times.", "The strongest bonds set the cubic forces' share, which says little of a loosely held atom.", "The carriers' medians are weighted by the heat that each mode carries, and that of the free path needn't be the product of the other two. These medians follow whichever modes still carry the heat, so more scattering can raise them.", "Branches are counted from the lowest at each wavevector.", "The phonons' mesh has 315 wavevectors, and a listed mode's share of the heat is that of all its equivalent wavevectors together. The modes nearest Γ also stand for the longer waves that the mesh misses, so their shares, and those of the lowest frequencies, depend on the mesh.", "Tunnelling between branches is in the conductivity, and is left out of the shares of the heat and of the medians.", "The 4f levels of Ho, which scatter phonons and hold heat in a real crystal, are left out.", "An element's sites are numbered in the order in which the structure lists them.", "The heat capacity and the diffusivity too are the vibrations' alone.", "Wavevectors q are in the reciprocal axes of the conventional cell.", "Our tests of these vibrations against measurement had no crystal with a partly filled 4f shell in the core.", "The remaining notes are on the crystal's structure and ground state.", "Ho is calculated as trivalent, with its 4f electrons held in the core, so their moment and levels are left out. Its PAW file is pslibrary's, regenerated with an added f projector that was set by agreement with VASP.", "In our tests on oxides, the gap in r²SCAN with a U missed measured ones by 0.5 eV on average, and was about as often too wide as too narrow.", "r²SCAN+U can choose the wrong magnetic order, or give one to a crystal that really has none."], "structure": {"cell": {"a": 5.587, "b": 7.601, "c": 5.25}, "sites": [["Ho", "4c", 0.0707, 0.25, 0.4795], ["Fe", "4a", 0, 0, 0], ["O", "4c", 0.4574, 0.25, 0.6166], ["O", "8d", 0.1948, 0.5597, 0.6917]], "relaxed_in": "r²SCAN+U (U = 2.5 eV on Fe)", "starting_structure": "a measured one from the Crystallography Open Database"}, "values": {"conductivity_W_per_m_K": 5.4, "conductivity_by_axis_W_per_m_K": {"a": 5.4, "b": 5.1, "c": 5.7}, "isotopically_pure_conductivity_W_per_m_K": 5.4, "conductivity_in_100_nm_grains_W_per_m_K": 3.5, "conductivity_by_axis_within_one_100_nm_grain_W_per_m_K": {"a": 3.5, "b": 3.6, "c": 3.6}, "frequency_below_which_heat_is_carried_in_100_nm_grains_cm-1": {"50%": 76, "90%": 297}, "percent_of_heat_by_the_lowest_three_branches_in_100_nm_grains": 54, "lattice_thermal_diffusivity_mm2_per_s": 1.8, "isochoric_heat_capacity_MJ_per_m3_K": 2.95, "heat_carriers": {"median_free_path_nm": 53, "median_speed_km_per_s": 2.9, "median_lifetime_ps": 15, "percent_of_heat_capacity_that_carries_half_the_heat": 0.4}, "frequency_below_which_heat_is_carried_cm-1": {"50%": 59, "90%": 241}, "percent_of_heat_by_frequency_cm-1": {"0 to 50": 37, "50 to 100": 37, "100 to 150": 7, "150 to 200": 3, "200 to 250": 6, "250 to 300": 3, "300 to 350": 1, "350 to 400": 2, "over 400": 3}, "percent_of_heat_by_branch": {"1": 19, "2": 23, "3": 29, "4": 3, "5": 1, "6": 1, "7 to 60": 25}, "modes_that_carry_the_most_heat": [{"branch": 3, "at": "q = (0, 0, 1/9)", "equivalent_wavevectors": 2, "frequency_cm-1": 44, "speed_km_per_s": 6.0, "lifetime_ps": 57, "percent_of_heat": 7.3}, {"branch": 3, "at": "q = (1/7, 0, 0)", "equivalent_wavevectors": 2, "frequency_cm-1": 54, "speed_km_per_s": 5.9, "lifetime_ps": 37, "percent_of_heat": 6.0}, {"branch": 3, "at": "q = (0, 1/5, 1/9)", "equivalent_wavevectors": 4, "frequency_cm-1": 65, "speed_km_per_s": 5.0, "lifetime_ps": 20, "percent_of_heat": 3.9}, {"branch": 3, "at": "q = (1/7, 1/5, 0)", "equivalent_wavevectors": 4, "frequency_cm-1": 76, "speed_km_per_s": 5.3, "lifetime_ps": 15, "percent_of_heat": 3.4}, {"branch": 1, "at": "q = (1/7, 0, 1/9)", "equivalent_wavevectors": 4, "frequency_cm-1": 36, "speed_km_per_s": 3.0, "lifetime_ps": 46, "percent_of_heat": 3.1}, {"branch": 3, "at": "q = (0, 1/5, 0)", "equivalent_wavevectors": 2, "frequency_cm-1": 49, "speed_km_per_s": 5.1, "lifetime_ps": 23, "percent_of_heat": 2.9}, {"branch": 3, "at": "q = (1/7, 0, 1/9)", "equivalent_wavevectors": 4, "frequency_cm-1": 68, "speed_km_per_s": 5.6, "lifetime_ps": 12, "percent_of_heat": 2.8}, {"branch": 2, "at": "q = (1/7, 1/5, 1/9)", "equivalent_wavevectors": 8, "frequency_cm-1": 46, "speed_km_per_s": 2.9, "lifetime_ps": 23, "percent_of_heat": 2.8}], "heat_capacity_weighted_anharmonic_linewidth_percent_of_frequency": 2.5, "cubic_forces_at_classical_thermal_displacements_percent_of_harmonic": 14, "four_phonon_percent_of_heat_carrying_phonons_scattering": 10, "tunnelling_percent_of_conductivity": 9}, "ground_state": {"method": "r²SCAN+U", "program": "our DFT code", "energy_above_hull_meV_per_atom": 0, "magnetic_order_without_4f_moments": "antiferromagnetic"}, "notes_on_the_results": {"notes": ["The conductivity would be 11% higher without four-phonon scattering, and unchanged in the relaxation-time approximation.", "Our own correction for the longest sound waves, which phono3py's mesh samples poorly, gives 17% of the conductivity.", "The grains' walls are taken to scatter every phonon. The conductivity in grains includes 0.47 W/(m K) of tunnelling, which was calculated again with the walls' scattering added to the modes' widths. The values by axis within one grain include tunnelling.", "Tunnelling isn't calculated again for the mean values without four-phonon scattering and with one isotope of each element, but is held at 0.47 W/(m K).", "By the fitted force constants, the lowest optical mode at Γ is 78 cm⁻¹, moving the atoms mostly along b, with 80% of its kinetic energy on Ho and 12% on O (12% on O2); and the lowest mode of the waves that double the cell, at q = (0, 1/2, 0), is 67 cm⁻¹, moving the atoms mostly along c, with 71% of its kinetic energy on Ho, 16% on Fe and 14% on O (10% on O2). A mode can be low because its atoms are heavy, so these shares needn't show which atom is held most loosely.", "A separate calculation of its harmonic spectrum, by frozen waves, found no imaginary mode at its own wavevectors."]}, "run_times": {"this_property": ["Drawing of randomly displaced supercells: 2 s on 4 vCPUs (AMD EPYC).", "Our DFT code, r²SCAN+U single point, 74 runs (spin-polarised): from 13 s (60 atoms, 6 k-points) to 58 s (100 atoms, 2×2×2 k-mesh) on 16 vCPUs (AMD EPYC), summing to 36 min.", "Our DFT code, PBEsol+U single point (20 atoms, 54 k-points, spin-polarised): 25 s on 4 vCPUs (AMD EPYC).", "Our DFT code, PBEsol+U single point (20 atoms, 200 k-points, spin-polarised): 25 s on 16 vCPUs (AMD EPYC).", "Our DFT code, PBEsol+U relaxation (20 atoms, 54 k-points, spin-polarised, 6 steps): 48 s on 16 vCPUs (AMD EPYC).", "Our DFT code, PBEsol+U single point with band energies, 2 runs (20 atoms, 200 k-points, spin-polarised): 28 s (bands at 5 k-points) and 39 s (bands at 101 k-points) on 16 vCPUs (AMD EPYC).", "Our DFT code, PBEsol+U DFPT permittivity and Born charges with their ground state (20 atoms, 72 k-points, 288-point k-mesh for the field's response in a reduced basis, spin-polarised): 5.6 min on 16 vCPUs (AMD EPYC).", "phono3py and FourPhonon, phonon Boltzmann transport with three-phonon scattering and randomly sampled four-phonon processes, after a fit of force constants to given forces (20 atoms, 315 three-phonon q-points): 3.4 min on 16 vCPUs (AMD EPYC).", "Together these used 13 vCPU-hours."]}}